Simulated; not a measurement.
{"formula": "Nb2Se3", "space_group": "P3m1", "property": "Bader charges", "method": {"name": "r²SCAN+rVV10, with Bader's analysis of the density", "program": "our DFT code", "known_error": "In our tests on over 100 crystals, our DFT code's and VASP's mean charges of an element differed by 0.01 e in the median, and by about 0.3 e at most, in perchlorates, where our DFT code's match a calculation with all the electrons."}, "notes": ["Sites are numbered by element in the order of the structure's list, and are given only where an element's atoms differ by 0.05 e or more.", "A Bader charge is not an oxidation state: in a salt it's usually smaller, and in an alloy it also counts how the atoms share the space.", "Our own script averages the atoms' charges, and gives any maximum of the density on a bond between two like atoms of a non-metal or metalloid to those atoms.", "Electrons between the atoms, as in an electride, count as an atom's unless the density has a maximum there."], "caution": "The crystal's structure or ground state is in some doubt; see the notes after the results.", "values": {"mean_charges_e": {"Nb": 1.33, "Se": -0.89}, "charges_of_unlike_sites_e": {"Se1": -1.18, "Se2": -0.72, "Se3": -0.76}, "mean_basin_volumes_Å3": {"Nb": 14.3, "Se": 24.3}}, "structure": {"cell": {"a": 3.438, "c": 9.92}, "sites": [["Nb", "1a", 0, 0, 0], ["Nb", "1a", 0, 0, 0.3508], ["Se", "1b", "1/3", "2/3", 0.1703], ["Se", "1b", "1/3", "2/3", 0.8311], ["Se", "1c", "2/3", "1/3", 0.5179]], "relaxed_in": "r²SCAN+rVV10", "starting_structure": "a calculated one from the Materials Project"}, "ground_state": {"method": "r²SCAN+rVV10", "program": "our DFT code", "energy_above_hull_meV_per_atom": 94, "magnetic_order": "ferromagnetic", "kind_of_order_is_decided_in_this_method": false}, "notes_on_the_results": {"notes": ["The remaining notes are on the crystal's structure and ground state.", "The crystal's relaxation moved far from the starting structure.", "Another structure of this formula, a measured one (COD 2107255) in space group P2_1/m, lies 65 meV per atom below the crystal.", "The magnetic order is undecided, since the lowest states are too close to rank with confidence. DFT often gives a metal weak moments that the real one lacks, so this one's may not be real."]}, "run_times": {"this_property": ["Our DFT code, r²SCAN+rVV10 single point with Bader charges (5 atoms, 980 k-points, spin-polarised): 2.4 min on 4 vCPUs (Intel Xeon)."]}}